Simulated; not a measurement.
{"material": "amorphous B₀.₇Dy₀.₃O₁.₅ on 4H-SiC", "family": "amorphous insulators on GaN and silicon carbide", "design": {"channel": "4H-SiC", "host": "B", "guest": "Dy", "share": 0.3, "nitrogen": 0}, "what": "one periodic stack of amorphous B₀.₇Dy₀.₃O₁.₅ and 4H-SiC(0001), with two interfaces", "formula": "Dy13B31C120H24O78Si120", "method": "Quenched from the melt with the learned potential PET-MAD, and partly relaxed in r²SCAN (our DFT code) with the channel's inner planes held. The barriers use this stack's line-up, HSE06 edges for the channel, and dielectric-dependent PBE0 edges for the vibrating glass. The channel is two mirrored halves, whose backs are capped with hydrogen and face each other across a gap.", "check_against_measurements": {"summary": "Barriers for holes were compared with 18 photoemission values from three groups, mostly of simple oxides on GaN. A change of insulator within one group's values was 0.63 eV off, against 1.03 eV for predicting no change, but among the metal oxides alone it was hardly better than predicting no change. Barriers for electrons failed the same check (1.6 eV off, no better than no change), and oxynitrides, the interface's own dipole and the other properties are unchecked.", "properties": {"barrier for holes": {"bar": "missed, with an error in a change of 0.63 eV, where 0.5 was allowed and predicting no change gives 1.03", "least_change_taken_as_resolved": "0.65 eV"}}, "failed": {"barrier for electrons": "an error in a change of 1.63 eV, against a bar of 0.50 and 1.60 for predicting no change"}}, "known_limit": "Against 12 measured cases on GaN and SiC, ten of this method's conduction edges were within about 0.8 eV, as often high as low. MgO's was about 3 eV too low, and that of an oxide of Al and Ti 1.5 eV too high. So a change in the barrier for electrons between insulators was no better than predicting none. Where our DFT code holds a lanthanide's 4f shell in the core, it uses pslibrary's PAW files with an added f projector. That projector was set by agreement with VASP, so a repeat in VASP isn't wholly independent.", "caveats": ["The learned potential treated Dy as Y. DFT has Dy with its 4f shell in the core, so the edges leave out any 4f levels.", "By our own rule, a cell is partly crystallised if its cations' strongest Bragg peak is over half a perfect crystal's. Glassy ones have 0.15 to 0.4 of it, and some lie between.", "The hybrid's gaps of these glasses can miss those of real films by about 2 eV either way. Silica's is 9.9 eV against a measured 8.9 (Afanas'ev and Stesmans, 2000), and MgO's barriers on GaN are 2.3 eV for holes and 0.1 for electrons, against a measured 1.2 and 2.8 (Supardan and colleagues, 2019)."], "quench_ps": 13.8, "partly_crystallised": false, "strongest_bragg_peak_of_the_cations": 0.177, "barriers_ev": {"electrons": 2.21, "holes": 2.731}, "r2scan_gap_at_one_k_point_ev": 2.822, "largest_force_left_ev_angstrom": 0.305, "structure_from_learned_potential": {"lattice_angstrom": [[9.228, 5.328, 0.0], [-9.228, 5.328, 0.0], [0.0, 0.0, 46.342]], "sites_fractional": [["Si", 0.9901, 0.4949, 0.5917], ["Si", 0.1593, 0.8327, 0.5923], ["Si", 0.002, 0.0069, 0.5904], ["Si", 0.1622, 0.3281, 0.5921], ["Si", 0.3349, 0.6741, 0.5927], ["Si", 0.3313, 0.1694, 0.5902], ["Si", 0.5083, 0.5072, 0.593], ["Si", 0.6699, 0.8412, 0.5901], ["Si", 0.4934, 0.9958, 0.5915], ["Si", 0.6676, 0.3342, 0.5902], ["Si", 0.829, 0.6671, 0.5887], ["Si", 0.8281, 0.1606, 0.5908], ["C", 0.1619, 0.6649, 0.5796], ["C", 0.3287, 0.9983, 0.5782], ["C", 0.167, 0.1691, 0.5762], ["C", 0.3334, 0.5014, 0.5814], ["C", 0.4996, 0.8351, 0.5771], ["C", 0.5019, 0.3375, 0.5782], ["C", 0.6648, 0.6715, 0.5767], ["C", 0.8354, 0.0022, 0.5761], ["C", 0.6619, 0.1641, 0.5781], ["C", 0.8306, 0.5003, 0.5763], ["C", 0.9975, 0.836, 0.5779], ["C", 0.9965, 0.3314, 0.5785], ["Si", 0.1658, 0.6663, 0.5378], ["Si", 0.3323, 0.9992, 0.5372], ["Si", 0.1665, 0.1671, 0.5364], ["Si", 0.3336, 0.5003, 0.5383], ["Si", 0.4998, 0.8337, 0.5368], ["Si", 0.5006, 0.3346, 0.5372], ["Si", 0.6658, 0.6674, 0.5366], ["Si", 0.8339, 0.0004, 0.5363], ["Si", 0.6655, 0.1657, 0.5371], ["Si", 0.8329, 0.4997, 0.5363], ["Si", 0.0, 0.8343, 0.537], ["Si", 0.9994, 0.3327, 0.5374], ["C", 0.1667, 0.5, 0.5235], ["C", 0.3333, 0.8333, 0.5235], ["C", 0.1667, 1.0, 0.5235], ["C", 0.3333, 0.3333, 0.5235], ["C", 0.5, 0.6667, 0.5235], ["C", 0.5, 0.1667, 0.5235], ["C", 0.6667, 0.5, 0.5235], ["C", 0.8333, 0.8333, 0.5235], ["C", 0.6667, 1.0, 0.5235], ["C", 0.8333, 0.3333, 0.5235], ["C", 0.0, 0.6667, 0.5235], ["C", 0.0, 0.1667, 0.5235], ["Si", 0.1667, 0.5, 0.4827], ["Si", 0.3333, 0.8333, 0.4827], ["Si", 0.1667, 1.0, 0.4827], ["Si", 0.3333, 0.3333, 0.4827], ["Si", 0.5, 0.6667, 0.4827], ["Si", 0.5, 0.1667, 0.4827], ["Si", 0.6667, 0.5, 0.4827], ["Si", 0.8333, 0.8333, 0.4827], ["Si", 0.6667, 1.0, 0.4827], ["Si", 0.8333, 0.3333, 0.4827], ["Si", 0.0, 0.6667, 0.4827], ["Si", 0.0, 0.1667, 0.4827], ["C", 0.1667, 0.6667, 0.4691], ["C", 0.3333, 0.0, 0.4691], ["C", 0.1667, 0.1667, 0.4691], ["C", 0.3333, 0.5, 0.4691], ["C", 0.5, 0.8333, 0.4691], ["C", 0.5, 0.3333, 0.4691], ["C", 0.6667, 0.6667, 0.4691], ["C", 0.8333, 0.0, 0.4691], ["C", 0.6667, 0.1667, 0.4691], ["C", 0.8333, 0.5, 0.4691], ["C", 0.0, 0.8333, 0.4691], ["C", 0.0, 0.3333, 0.4691], ["Si", 0.1667, 0.6667, 0.4283], ["Si", 0.3333, 0.0, 0.4283], ["Si", 0.1667, 0.1667, 0.4283], ["Si", 0.3333, 0.5, 0.4283], ["Si", 0.5, 0.8333, 0.4283], ["Si", 0.5, 0.3333, 0.4283], ["Si", 0.6667, 0.6667, 0.4283], ["Si", 0.8333, 0.0, 0.4283], ["Si", 0.6667, 0.1667, 0.4283], ["Si", 0.8333, 0.5, 0.4283], ["Si", 0.0, 0.8333, 0.4283], ["Si", 0.0, 0.3333, 0.4283], ["C", 1.0, 0.5, 0.4149], ["C", 0.1667, 0.8333, 0.4149], ["C", 0.0, 0.0, 0.4149], ["C", 0.1667, 0.3333, 0.4149], ["C", 0.3333, 0.6667, 0.4149], ["C", 0.3333, 0.1667, 0.4149], ["C", 0.5, 0.5, 0.4149], ["C", 0.6667, 0.8333, 0.4149], ["C", 0.5, 1.0, 0.4149], ["C", 0.6667, 0.3333, 0.4149], ["C", 0.8333, 0.6667, 0.4149], ["C", 0.8333, 0.1667, 0.4149], ["Si", 1.0, 0.5, 0.374], ["Si", 0.1667, 0.8333, 0.374], ["Si", 0.0, 0.0, 0.374], ["Si", 0.1667, 0.3333, 0.374], ["Si", 0.3333, 0.6667, 0.374], ["Si", 0.3333, 0.1667, 0.374], ["Si", 0.5, 0.5, 0.374], ["Si", 0.6667, 0.8333, 0.374], ["Si", 0.5, 1.0, 0.374], ["Si", 0.6667, 0.3333, 0.374], ["Si", 0.8333, 0.6667, 0.374], ["Si", 0.8333, 0.1667, 0.374], ["C", 0.1667, 0.6667, 0.3604], ["C", 0.3333, 0.0, 0.3604], ["C", 0.1667, 0.1667, 0.3604], ["C", 0.3333, 0.5, 0.3604], ["C", 0.5, 0.8333, 0.3604], ["C", 0.5, 0.3333, 0.3604], ["C", 0.6667, 0.6667, 0.3604], ["C", 0.8333, 0.0, 0.3604], ["C", 0.6667, 0.1667, 0.3604], ["C", 0.8333, 0.5, 0.3604], ["C", 0.0, 0.8333, 0.3604], ["C", 0.0, 0.3333, 0.3604], ["H", 0.1667, 0.6667, 0.3373], ["H", 0.3333, 0.0, 0.3373], ["H", 0.1667, 0.1667, 0.3373], ["H", 0.3333, 0.5, 0.3373], ["H", 0.5, 0.8333, 0.3373], ["H", 0.5, 0.3333, 0.3373], ["H", 0.6667, 0.6667, 0.3373], ["H", 0.8333, 0.0, 0.3373], ["H", 0.6667, 0.1667, 0.3373], ["H", 0.8333, 0.5, 0.3373], ["H", 0.0, 0.8333, 0.3373], ["H", 0.0, 0.3333, 0.3373], ["Si", 0.9993, 0.5039, 0.998], ["Si", 0.1649, 0.8328, 0.0], ["Si", 0.9966, 0.0063, 0.0011], ["Si", 0.1682, 0.3399, 0.998], ["Si", 0.3403, 0.6763, 0.9994], ["Si", 0.3295, 0.1663, 0.9985], ["Si", 0.5008, 0.5024, 0.9996], ["Si", 0.6687, 0.8303, 0.0041], ["Si", 0.5031, 0.0, 0.0007], ["Si", 0.6644, 0.3343, 0.9981], ["Si", 0.8274, 0.6689, 0.9997], ["Si", 0.8342, 0.1668, 0.0008], ["C", 0.1683, 0.6676, 0.0128], ["C", 0.3338, 0.001, 0.0126], ["C", 0.1656, 0.1705, 0.0131], ["C", 0.3344, 0.5057, 0.0125], ["C", 0.5028, 0.8353, 0.015], ["C", 0.4971, 0.3324, 0.0126], ["C", 0.6651, 0.6636, 0.0157], ["C", 0.8322, 0.0015, 0.0154], ["C", 0.6677, 0.1694, 0.0129], ["C", 0.8326, 0.5034, 0.0122], ["C", 0.9977, 0.8366, 0.0126], ["C", 0.0, 0.3371, 0.0124], ["Si", 0.167, 0.6662, 0.0539], ["Si", 0.3335, 0.0006, 0.0539], ["Si", 0.1668, 0.1678, 0.054], ["Si", 0.3333, 0.5011, 0.0537], ["Si", 0.4998, 0.8331, 0.0551], ["Si", 0.4994, 0.333, 0.0536], ["Si", 0.6663, 0.6652, 0.0553], ["Si", 0.8336, 0.0007, 0.0554], ["Si", 0.6669, 0.1675, 0.054], ["Si", 0.8331, 0.5006, 0.0535], ["Si", 0.9994, 0.8338, 0.054], ["Si", 0.0004, 0.3345, 0.0537], ["C", 0.1667, 0.5, 0.0678], ["C", 0.3333, 0.8333, 0.0678], ["C", 0.1667, 1.0, 0.0678], ["C", 0.3333, 0.3333, 0.0678], ["C", 0.5, 0.6667, 0.0678], ["C", 0.5, 0.1667, 0.0678], ["C", 0.6667, 0.5, 0.0678], ["C", 0.8333, 0.8333, 0.0678], ["C", 0.6667, 1.0, 0.0678], ["C", 0.8333, 0.3333, 0.0678], ["C", 0.0, 0.6667, 0.0678], ["C", 0.0, 0.1667, 0.0678], ["Si", 0.1667, 0.5, 0.1087], ["Si", 0.3333, 0.8333, 0.1087], ["Si", 0.1667, 1.0, 0.1087], ["Si", 0.3333, 0.3333, 0.1087], ["Si", 0.5, 0.6667, 0.1087], ["Si", 0.5, 0.1667, 0.1087], ["Si", 0.6667, 0.5, 0.1087], ["Si", 0.8333, 0.8333, 0.1087], ["Si", 0.6667, 1.0, 0.1087], ["Si", 0.8333, 0.3333, 0.1087], ["Si", 0.0, 0.6667, 0.1087], ["Si", 0.0, 0.1667, 0.1087], ["C", 0.1667, 0.6667, 0.1223], ["C", 0.3333, 0.0, 0.1223], ["C", 0.1667, 0.1667, 0.1223], ["C", 0.3333, 0.5, 0.1223], ["C", 0.5, 0.8333, 0.1223], ["C", 0.5, 0.3333, 0.1223], ["C", 0.6667, 0.6667, 0.1223], ["C", 0.8333, 0.0, 0.1223], ["C", 0.6667, 0.1667, 0.1223], ["C", 0.8333, 0.5, 0.1223], ["C", 0.0, 0.8333, 0.1223], ["C", 0.0, 0.3333, 0.1223], ["Si", 0.1667, 0.6667, 0.163], ["Si", 0.3333, 0.0, 0.163], ["Si", 0.1667, 0.1667, 0.163], ["Si", 0.3333, 0.5, 0.163], ["Si", 0.5, 0.8333, 0.163], ["Si", 0.5, 0.3333, 0.163], ["Si", 0.6667, 0.6667, 0.163], ["Si", 0.8333, 0.0, 0.163], ["Si", 0.6667, 0.1667, 0.163], ["Si", 0.8333, 0.5, 0.163], ["Si", 0.0, 0.8333, 0.163], ["Si", 0.0, 0.3333, 0.163], ["C", 1.0, 0.5, 0.1765], ["C", 0.1667, 0.8333, 0.1765], ["C", 0.0, 0.0, 0.1765], ["C", 0.1667, 0.3333, 0.1765], ["C", 0.3333, 0.6667, 0.1765], ["C", 0.3333, 0.1667, 0.1765], ["C", 0.5, 0.5, 0.1765], ["C", 0.6667, 0.8333, 0.1765], ["C", 0.5, 1.0, 0.1765], ["C", 0.6667, 0.3333, 0.1765], ["C", 0.8333, 0.6667, 0.1765], ["C", 0.8333, 0.1667, 0.1765], ["Si", 1.0, 0.5, 0.2173], ["Si", 0.1667, 0.8333, 0.2173], ["Si", 0.0, 0.0, 0.2173], ["Si", 0.1667, 0.3333, 0.2173], ["Si", 0.3333, 0.6667, 0.2173], ["Si", 0.3333, 0.1667, 0.2173], ["Si", 0.5, 0.5, 0.2173], ["Si", 0.6667, 0.8333, 0.2173], ["Si", 0.5, 1.0, 0.2173], ["Si", 0.6667, 0.3333, 0.2173], ["Si", 0.8333, 0.6667, 0.2173], ["Si", 0.8333, 0.1667, 0.2173], ["C", 0.1667, 0.6667, 0.2309], ["C", 0.3333, 0.0, 0.2309], ["C", 0.1667, 0.1667, 0.2309], ["C", 0.3333, 0.5, 0.2309], ["C", 0.5, 0.8333, 0.2309], ["C", 0.5, 0.3333, 0.2309], ["C", 0.6667, 0.6667, 0.2309], ["C", 0.8333, 0.0, 0.2309], ["C", 0.6667, 0.1667, 0.2309], ["C", 0.8333, 0.5, 0.2309], ["C", 0.0, 0.8333, 0.2309], ["C", 0.0, 0.3333, 0.2309], ["H", 0.1667, 0.6667, 0.254], ["H", 0.3333, 0.0, 0.254], ["H", 0.1667, 0.1667, 0.254], ["H", 0.3333, 0.5, 0.254], ["H", 0.5, 0.8333, 0.254], ["H", 0.5, 0.3333, 0.254], ["H", 0.6667, 0.6667, 0.254], ["H", 0.8333, 0.0, 0.254], ["H", 0.6667, 0.1667, 0.254], ["H", 0.8333, 0.5, 0.254], ["H", 0.0, 0.8333, 0.254], ["H", 0.0, 0.3333, 0.254], ["O", 0.2975, 0.252, 0.6888], ["O", 0.7997, 0.2774, 0.8975], ["O", 0.7174, 0.6609, 0.6679], ["O", 0.2368, 0.9606, 0.669], ["Dy", 0.9016, 0.1805, 0.7456], ["O", 0.2054, 0.1634, 0.9061], ["B", 0.8523, 0.7502, 0.6801], ["B", 0.8211, 0.4048, 0.6416], ["O", 0.8927, 0.2563, 0.7914], ["O", 0.6739, 0.0654, 0.7763], ["O", 0.9759, 0.2996, 0.864], ["O", 0.6829, 0.3345, 0.6263], ["O", 0.5516, 0.8607, 0.9264], ["O", 0.9284, 0.5553, 0.7367], ["B", 0.5613, 0.9229, 0.778], ["O", 0.6785, 0.8156, 0.9692], ["B", 0.0772, 0.1627, 0.6411], ["Dy", 0.2623, 0.385, 0.7564], ["O", 0.1339, 0.7995, 0.7642], ["O", 0.0987, 0.4638, 0.7478], ["O", 0.0757, 0.0306, 0.8648], ["O", 0.8492, 0.0161, 0.8283], ["O", 0.5033, 0.8472, 0.8014], ["B", 0.4895, 0.8561, 0.9517], ["Dy", 0.6974, 0.0904, 0.867], ["O", 0.9098, 0.7803, 0.8709], ["O", 0.7703, 0.5599, 0.8949], ["B", 0.6902, 0.8817, 0.9145], ["B", 0.1629, 0.8956, 0.7421], ["Dy", 0.6263, 0.6551, 0.8758], ["O", 0.2073, 0.8676, 0.717], ["O", 0.4348, 0.0633, 0.6999], ["O", 0.4319, 0.842, 0.6715], ["B", 0.42, 0.8385, 0.6435], ["O", 0.3301, 0.1779, 0.6245], ["O", 0.802, 0.6771, 0.9638], ["B", 0.088, 0.821, 0.7903], ["O", 0.0027, 0.7332, 0.9143], ["O", 0.3515, 0.7113, 0.6272], ["B", 0.4219, 0.3277, 0.7063], ["Dy", 0.0506, 0.2528, 0.8233], ["O", 0.515, 0.9793, 0.9659], ["O", 0.031, 0.4811, 0.9028], ["O", 0.691, 0.1632, 0.8245], ["O", 0.1545, 0.8235, 0.9653], ["O", 0.9815, 0.7856, 0.6674], ["O", 0.0623, 0.9344, 0.7941], ["B", 0.0455, 0.8912, 0.8631], ["O", 0.6861, 0.7452, 0.8271], ["O", 0.1799, 0.3499, 0.9632], ["O", 0.3684, 0.7184, 0.9629], ["O", 0.4276, 0.4433, 0.8928], ["Dy", 0.8174, 0.4378, 0.9295], ["O", 0.7453, 0.207, 0.7206], ["B", 0.9435, 0.3557, 0.8875], ["O", 0.5434, 0.362, 0.6901], ["Dy", 0.7375, 0.3951, 0.7117], ["Dy", 0.4277, 0.6213, 0.8136], ["O", 0.8522, 0.7957, 0.7076], ["O", 0.1512, 0.8602, 0.8553], ["O", 0.5519, 0.5331, 0.6282], ["B", 0.8962, 0.6868, 0.8941], ["O", 0.6659, 0.333, 0.9634], ["O", 0.1387, 0.8269, 0.6273], ["O", 0.3046, 0.7645, 0.8893], ["B", 0.7557, 0.8287, 0.7205], ["O", 0.6972, 0.7419, 0.9233], ["Dy", 0.3461, 0.3536, 0.9368], ["O", 0.2382, 0.7012, 0.8401], ["O", 0.2522, 0.2718, 0.8585], ["O", 0.8135, 0.4036, 0.6699], ["O", 0.5094, 0.513, 0.9648], ["O", 0.7969, 0.9645, 0.7287], ["O", 0.8096, 0.1311, 0.6256], ["O", 0.0001, 0.5148, 0.9627], ["O", 0.8109, 0.6545, 0.6234], ["O", 0.4761, 0.0148, 0.8781], ["B", 0.1548, 0.2222, 0.6932], ["O", 0.2358, 0.4213, 0.8021], ["B", 0.0219, 0.5209, 0.7434], ["Dy", 0.5983, 0.9781, 0.704], ["O", 0.9493, 0.4695, 0.6262], ["B", 0.5242, 0.7241, 0.7466], ["B", 0.3276, 0.715, 0.8636], ["O", 0.8269, 0.0047, 0.9251], ["B", 0.1528, 0.7617, 0.8365], ["O", 0.1411, 0.2953, 0.627], ["B", 0.182, 0.1574, 0.8776], ["B", 0.1123, 0.8562, 0.6546], ["B", 0.0963, 0.0371, 0.7722], ["B", 0.7678, 0.8815, 0.8275], ["O", 0.3031, 0.9343, 0.9181], ["O", 0.6848, 0.8669, 0.6251], ["O", 0.976, 0.0151, 0.9646], ["B", 0.2941, 0.962, 0.6962], ["O", 0.4786, 0.4737, 0.8432], ["O", 0.0816, 0.1539, 0.7763], ["Dy", 0.1705, 0.6759, 0.9302], ["O", 0.1111, 0.2554, 0.7179], ["O", 0.0727, 0.7273, 0.8117], ["O", 0.4769, 0.9771, 0.6275], ["Dy", 0.1376, 0.9711, 0.9349], ["B", 0.7147, 0.7294, 0.9523], ["B", 0.8758, 0.0538, 0.9517], ["O", 0.6115, 0.7205, 0.7246], ["O", 0.6883, 0.8856, 0.884], ["B", 0.3887, 0.3973, 0.8648], ["O", 0.5241, 0.8559, 0.7496], ["O", 0.4242, 0.3536, 0.7343], ["B", 0.6902, 0.6168, 0.6398], ["O", 0.1475, 0.0149, 0.7463], ["O", 0.3092, 0.1591, 0.9632], ["O", 0.7355, 0.9987, 0.6692], ["O", 0.4246, 0.6746, 0.8599], ["O", 0.065, 0.1543, 0.6701], ["B", 0.3715, 0.92, 0.8948], ["Dy", 0.4597, 0.1853, 0.6581], ["B", 0.7496, 0.1649, 0.7995], ["O", 0.8419, 0.1457, 0.9657], ["O", 0.4463, 0.6108, 0.7637], ["O", 0.0138, 0.0323, 0.6257], ["B", 0.7442, 0.9986, 0.641]]}, "structure_after_r2scan": {"lattice_angstrom": [[9.228, 5.328, 0.0], [-9.228, 5.328, 0.0], [0.0, 0.0, 46.342]], "sites_fractional": [["Si", 0.9919, 0.4944, 0.5916], ["Si", 0.1611, 0.8316, 0.592], ["Si", 0.003, 0.0054, 0.5903], ["Si", 0.1633, 0.327, 0.5924], ["Si", 0.3356, 0.6724, 0.5926], ["Si", 0.3327, 0.1682, 0.591], ["Si", 0.5093, 0.5066, 0.5933], ["Si", 0.671, 0.8401, 0.5901], ["Si", 0.4945, 0.9944, 0.5914], ["Si", 0.6693, 0.3335, 0.5905], ["Si", 0.8305, 0.6664, 0.5887], ["Si", 0.8296, 0.1599, 0.5909], ["C", 0.1631, 0.6639, 0.5795], ["C", 0.3301, 0.9978, 0.5783], ["C", 0.1688, 0.1682, 0.5765], ["C", 0.3343, 0.5004, 0.5816], ["C", 0.5006, 0.8338, 0.5772], ["C", 0.503, 0.3365, 0.5787], ["C", 0.6661, 0.6708, 0.5769], ["C", 0.8364, 0.0013, 0.5761], ["C", 0.6631, 0.1634, 0.5783], ["C", 0.832, 0.4998, 0.5765], ["C", 0.9987, 0.8349, 0.5779], ["C", 0.998, 0.3309, 0.5787], ["Si", 0.1658, 0.666, 0.5378], ["Si", 0.3325, 0.9992, 0.5373], ["Si", 0.1669, 0.1669, 0.5366], ["Si", 0.3338, 0.4999, 0.5383], ["Si", 0.5001, 0.8335, 0.5369], ["Si", 0.5008, 0.3344, 0.5374], ["Si", 0.666, 0.6674, 0.5367], ["Si", 0.8341, 0.0002, 0.5363], ["Si", 0.6656, 0.1656, 0.5372], ["Si", 0.833, 0.4996, 0.5364], ["Si", 0.0001, 0.8341, 0.537], ["Si", 0.9996, 0.3325, 0.5375], ["C", 0.1667, 0.5, 0.5235], ["C", 0.3333, 0.8333, 0.5235], ["C", 0.1667, 1.0, 0.5235], ["C", 0.3333, 0.3333, 0.5235], ["C", 0.5, 0.6667, 0.5235], ["C", 0.5, 0.1667, 0.5235], ["C", 0.6667, 0.5, 0.5235], ["C", 0.8333, 0.8333, 0.5235], ["C", 0.6667, 1.0, 0.5235], ["C", 0.8333, 0.3333, 0.5235], ["C", 0.0, 0.6667, 0.5235], ["C", 0.0, 0.1667, 0.5235], ["Si", 0.1667, 0.5, 0.4827], ["Si", 0.3333, 0.8333, 0.4827], ["Si", 0.1667, 1.0, 0.4827], ["Si", 0.3333, 0.3333, 0.4827], ["Si", 0.5, 0.6667, 0.4827], ["Si", 0.5, 0.1667, 0.4827], ["Si", 0.6667, 0.5, 0.4827], ["Si", 0.8333, 0.8333, 0.4827], ["Si", 0.6667, 1.0, 0.4827], ["Si", 0.8333, 0.3333, 0.4827], ["Si", 0.0, 0.6667, 0.4827], ["Si", 0.0, 0.1667, 0.4827], ["C", 0.1667, 0.6667, 0.4691], ["C", 0.3333, 0.0, 0.4691], ["C", 0.1667, 0.1667, 0.4691], ["C", 0.3333, 0.5, 0.4691], ["C", 0.5, 0.8333, 0.4691], ["C", 0.5, 0.3333, 0.4691], ["C", 0.6667, 0.6667, 0.4691], ["C", 0.8333, 0.0, 0.4691], ["C", 0.6667, 0.1667, 0.4691], ["C", 0.8333, 0.5, 0.4691], ["C", 0.0, 0.8333, 0.4691], ["C", 0.0, 0.3333, 0.4691], ["Si", 0.1667, 0.6667, 0.4283], ["Si", 0.3333, 0.0, 0.4283], ["Si", 0.1667, 0.1667, 0.4283], ["Si", 0.3333, 0.5, 0.4283], ["Si", 0.5, 0.8333, 0.4283], ["Si", 0.5, 0.3333, 0.4283], ["Si", 0.6667, 0.6667, 0.4283], ["Si", 0.8333, 0.0, 0.4283], ["Si", 0.6667, 0.1667, 0.4283], ["Si", 0.8333, 0.5, 0.4283], ["Si", 0.0, 0.8333, 0.4283], ["Si", 0.0, 0.3333, 0.4283], ["C", 1.0, 0.5, 0.4149], ["C", 0.1667, 0.8333, 0.4149], ["C", 0.0, 0.0, 0.4149], ["C", 0.1667, 0.3333, 0.4149], ["C", 0.3333, 0.6667, 0.4149], ["C", 0.3333, 0.1667, 0.4149], ["C", 0.5, 0.5, 0.4149], ["C", 0.6667, 0.8333, 0.4149], ["C", 0.5, 1.0, 0.4149], ["C", 0.6667, 0.3333, 0.4149], ["C", 0.8333, 0.6667, 0.4149], ["C", 0.8333, 0.1667, 0.4149], ["Si", 1.0, 0.5, 0.374], ["Si", 0.1667, 0.8333, 0.374], ["Si", 0.0, 0.0, 0.374], ["Si", 0.1667, 0.3333, 0.374], ["Si", 0.3333, 0.6667, 0.374], ["Si", 0.3333, 0.1667, 0.374], ["Si", 0.5, 0.5, 0.374], ["Si", 0.6667, 0.8333, 0.374], ["Si", 0.5, 1.0, 0.374], ["Si", 0.6667, 0.3333, 0.374], ["Si", 0.8333, 0.6667, 0.374], ["Si", 0.8333, 0.1667, 0.374], ["C", 0.1667, 0.6667, 0.3604], ["C", 0.3333, 0.0, 0.3604], ["C", 0.1667, 0.1667, 0.3604], ["C", 0.3333, 0.5, 0.3604], ["C", 0.5, 0.8333, 0.3604], ["C", 0.5, 0.3333, 0.3604], ["C", 0.6667, 0.6667, 0.3604], ["C", 0.8333, 0.0, 0.3604], ["C", 0.6667, 0.1667, 0.3604], ["C", 0.8333, 0.5, 0.3604], ["C", 0.0, 0.8333, 0.3604], ["C", 0.0, 0.3333, 0.3604], ["H", 0.1667, 0.6667, 0.3373], ["H", 0.3333, 0.0, 0.3373], ["H", 0.1667, 0.1667, 0.3373], ["H", 0.3333, 0.5, 0.3373], ["H", 0.5, 0.8333, 0.3373], ["H", 0.5, 0.3333, 0.3373], ["H", 0.6667, 0.6667, 0.3373], ["H", 0.8333, 0.0, 0.3373], ["H", 0.6667, 0.1667, 0.3373], ["H", 0.8333, 0.5, 0.3373], ["H", 0.0, 0.8333, 0.3373], ["H", 0.0, 0.3333, 0.3373], ["Si", 0.9993, 0.5004, 0.9984], ["Si", 0.1658, 0.8297, 0.0002], ["Si", 0.997, 0.0032, 0.0013], ["Si", 0.17, 0.3377, 0.9981], ["Si", 0.3402, 0.6737, 0.9999], ["Si", 0.3292, 0.1622, 0.999], ["Si", 0.503, 0.5029, 0.9998], ["Si", 0.6681, 0.8281, 0.0043], ["Si", 0.5033, 0.9974, 0.0006], ["Si", 0.6644, 0.3318, 0.9981], ["Si", 0.8281, 0.6666, 0.0001], ["Si", 0.8346, 0.1636, 0.0004], ["C", 0.1681, 0.6649, 0.013], ["C", 0.3343, 0.9983, 0.0128], ["C", 0.1659, 0.1681, 0.0131], ["C", 0.3356, 0.5039, 0.0126], ["C", 0.5028, 0.8335, 0.0152], ["C", 0.4972, 0.3311, 0.0123], ["C", 0.6663, 0.6628, 0.0162], ["C", 0.8323, 0.999, 0.0153], ["C", 0.6683, 0.167, 0.0127], ["C", 0.8327, 0.5007, 0.0123], ["C", 0.999, 0.8344, 0.0126], ["C", 0.0006, 0.3339, 0.0122], ["Si", 0.167, 0.6657, 0.054], ["Si", 0.3337, 0.0, 0.0539], ["Si", 0.1667, 0.1673, 0.054], ["Si", 0.3335, 0.5008, 0.0538], ["Si", 0.4999, 0.8328, 0.0552], ["Si", 0.4993, 0.3327, 0.0535], ["Si", 0.6663, 0.665, 0.0555], ["Si", 0.8335, 0.0003, 0.0553], ["Si", 0.667, 0.167, 0.0539], ["Si", 0.8329, 0.5001, 0.0536], ["Si", 0.9996, 0.8335, 0.0541], ["Si", 0.0003, 0.3337, 0.0536], ["C", 0.1667, 0.5, 0.0678], ["C", 0.3333, 0.8333, 0.0678], ["C", 0.1667, 1.0, 0.0678], ["C", 0.3333, 0.3333, 0.0678], ["C", 0.5, 0.6667, 0.0678], ["C", 0.5, 0.1667, 0.0678], ["C", 0.6667, 0.5, 0.0678], ["C", 0.8333, 0.8333, 0.0678], ["C", 0.6667, 1.0, 0.0678], ["C", 0.8333, 0.3333, 0.0678], ["C", 0.0, 0.6667, 0.0678], ["C", 0.0, 0.1667, 0.0678], ["Si", 0.1667, 0.5, 0.1087], ["Si", 0.3333, 0.8333, 0.1087], ["Si", 0.1667, 1.0, 0.1087], ["Si", 0.3333, 0.3333, 0.1087], ["Si", 0.5, 0.6667, 0.1087], ["Si", 0.5, 0.1667, 0.1087], ["Si", 0.6667, 0.5, 0.1087], ["Si", 0.8333, 0.8333, 0.1087], ["Si", 0.6667, 1.0, 0.1087], ["Si", 0.8333, 0.3333, 0.1087], ["Si", 0.0, 0.6667, 0.1087], ["Si", 0.0, 0.1667, 0.1087], ["C", 0.1667, 0.6667, 0.1223], ["C", 0.3333, 0.0, 0.1223], ["C", 0.1667, 0.1667, 0.1223], ["C", 0.3333, 0.5, 0.1223], ["C", 0.5, 0.8333, 0.1223], ["C", 0.5, 0.3333, 0.1223], ["C", 0.6667, 0.6667, 0.1223], ["C", 0.8333, 0.0, 0.1223], ["C", 0.6667, 0.1667, 0.1223], ["C", 0.8333, 0.5, 0.1223], ["C", 0.0, 0.8333, 0.1223], ["C", 0.0, 0.3333, 0.1223], ["Si", 0.1667, 0.6667, 0.163], ["Si", 0.3333, 0.0, 0.163], ["Si", 0.1667, 0.1667, 0.163], ["Si", 0.3333, 0.5, 0.163], ["Si", 0.5, 0.8333, 0.163], ["Si", 0.5, 0.3333, 0.163], ["Si", 0.6667, 0.6667, 0.163], ["Si", 0.8333, 0.0, 0.163], ["Si", 0.6667, 0.1667, 0.163], ["Si", 0.8333, 0.5, 0.163], ["Si", 0.0, 0.8333, 0.163], ["Si", 0.0, 0.3333, 0.163], ["C", 1.0, 0.5, 0.1765], ["C", 0.1667, 0.8333, 0.1765], ["C", 0.0, 0.0, 0.1765], ["C", 0.1667, 0.3333, 0.1765], ["C", 0.3333, 0.6667, 0.1765], ["C", 0.3333, 0.1667, 0.1765], ["C", 0.5, 0.5, 0.1765], ["C", 0.6667, 0.8333, 0.1765], ["C", 0.5, 1.0, 0.1765], ["C", 0.6667, 0.3333, 0.1765], ["C", 0.8333, 0.6667, 0.1765], ["C", 0.8333, 0.1667, 0.1765], ["Si", 1.0, 0.5, 0.2173], ["Si", 0.1667, 0.8333, 0.2173], ["Si", 0.0, 0.0, 0.2173], ["Si", 0.1667, 0.3333, 0.2173], ["Si", 0.3333, 0.6667, 0.2173], ["Si", 0.3333, 0.1667, 0.2173], ["Si", 0.5, 0.5, 0.2173], ["Si", 0.6667, 0.8333, 0.2173], ["Si", 0.5, 1.0, 0.2173], ["Si", 0.6667, 0.3333, 0.2173], ["Si", 0.8333, 0.6667, 0.2173], ["Si", 0.8333, 0.1667, 0.2173], ["C", 0.1667, 0.6667, 0.2309], ["C", 0.3333, 0.0, 0.2309], ["C", 0.1667, 0.1667, 0.2309], ["C", 0.3333, 0.5, 0.2309], ["C", 0.5, 0.8333, 0.2309], ["C", 0.5, 0.3333, 0.2309], ["C", 0.6667, 0.6667, 0.2309], ["C", 0.8333, 0.0, 0.2309], ["C", 0.6667, 0.1667, 0.2309], ["C", 0.8333, 0.5, 0.2309], ["C", 0.0, 0.8333, 0.2309], ["C", 0.0, 0.3333, 0.2309], ["H", 0.1667, 0.6667, 0.254], ["H", 0.3333, 0.0, 0.254], ["H", 0.1667, 0.1667, 0.254], ["H", 0.3333, 0.5, 0.254], ["H", 0.5, 0.8333, 0.254], ["H", 0.5, 0.3333, 0.254], ["H", 0.6667, 0.6667, 0.254], ["H", 0.8333, 0.0, 0.254], ["H", 0.6667, 0.1667, 0.254], ["H", 0.8333, 0.5, 0.254], ["H", 0.0, 0.8333, 0.254], ["H", 0.0, 0.3333, 0.254], ["O", 0.3075, 0.2374, 0.6896], ["O", 0.8048, 0.2622, 0.8979], ["O", 0.7233, 0.6597, 0.6682], ["O", 0.2444, 0.9495, 0.6695], ["Dy", 0.9101, 0.1584, 0.7461], ["O", 0.2096, 0.1543, 0.9079], ["B", 0.8599, 0.7386, 0.6805], ["B", 0.8256, 0.4014, 0.6418], ["O", 0.9, 0.2259, 0.7926], ["O", 0.6812, 0.0403, 0.7765], ["O", 0.9835, 0.2788, 0.8654], ["O", 0.6864, 0.3332, 0.6269], ["O", 0.5501, 0.8535, 0.9263], ["O", 0.9207, 0.5191, 0.7436], ["B", 0.5695, 0.8974, 0.7782], ["O", 0.673, 0.8084, 0.9693], ["B", 0.0837, 0.1598, 0.6409], ["Dy", 0.267, 0.3564, 0.7578], ["O", 0.1483, 0.7745, 0.7637], ["O", 0.0955, 0.4297, 0.7509], ["O", 0.0879, 0.0056, 0.8679], ["O", 0.864, 0.9885, 0.829], ["O", 0.5127, 0.8226, 0.8017], ["B", 0.4907, 0.8505, 0.952], ["Dy", 0.7002, 0.0702, 0.8692], ["O", 0.9125, 0.757, 0.871], ["O", 0.7687, 0.5413, 0.8963], ["B", 0.685, 0.8622, 0.9152], ["B", 0.1782, 0.8731, 0.7419], ["Dy", 0.6281, 0.6341, 0.8767], ["O", 0.2259, 0.8495, 0.7167], ["O", 0.4467, 0.0517, 0.6997], ["O", 0.4422, 0.8348, 0.6713], ["B", 0.4256, 0.834, 0.6433], ["O", 0.3334, 0.1739, 0.6255], ["O", 0.7998, 0.6723, 0.9645], ["B", 0.0947, 0.7899, 0.7894], ["O", 0.0004, 0.7142, 0.9154], ["O", 0.3531, 0.708, 0.6271], ["B", 0.4309, 0.3086, 0.7075], ["Dy", 0.0563, 0.2267, 0.8251], ["O", 0.5152, 0.9741, 0.9658], ["O", 0.0373, 0.4638, 0.9036], ["O", 0.6978, 0.1319, 0.8255], ["O", 0.1574, 0.8172, 0.9655], ["O", 0.9888, 0.7741, 0.6677], ["O", 0.0675, 0.9019, 0.7937], ["B", 0.0507, 0.8654, 0.8635], ["O", 0.6875, 0.7203, 0.8282], ["O", 0.188, 0.3485, 0.9633], ["O", 0.3686, 0.7136, 0.9632], ["O", 0.4337, 0.4217, 0.8933], ["Dy", 0.8197, 0.42, 0.9301], ["O", 0.755, 0.1886, 0.7215], ["B", 0.9503, 0.3386, 0.8883], ["O", 0.5529, 0.3461, 0.6913], ["Dy", 0.7466, 0.3762, 0.7126], ["Dy", 0.4292, 0.5954, 0.815], ["O", 0.8623, 0.7747, 0.7089], ["O", 0.1494, 0.83, 0.8537], ["O", 0.5544, 0.5341, 0.6286], ["B", 0.8957, 0.6669, 0.895], ["O", 0.6638, 0.3283, 0.9634], ["O", 0.1436, 0.8244, 0.6271], ["O", 0.3061, 0.7465, 0.8895], ["B", 0.7643, 0.8056, 0.722], ["O", 0.6822, 0.7213, 0.9243], ["Dy", 0.3532, 0.3446, 0.9379], ["O", 0.2405, 0.6728, 0.8405], ["O", 0.2582, 0.2476, 0.8592], ["O", 0.8202, 0.395, 0.6703], ["O", 0.5205, 0.5232, 0.9646], ["O", 0.8009, 0.9425, 0.7283], ["O", 0.8116, 0.1302, 0.6258], ["O", 0.0004, 0.5074, 0.9631], ["O", 0.8133, 0.6543, 0.6235], ["O", 0.4777, 0.9972, 0.8782], ["B", 0.1649, 0.2079, 0.6937], ["O", 0.2402, 0.3935, 0.8035], ["B", 0.0179, 0.4875, 0.7483], ["Dy", 0.6067, 0.9639, 0.7044], ["O", 0.9528, 0.4694, 0.6263], ["B", 0.5313, 0.6977, 0.748], ["B", 0.3282, 0.6908, 0.8647], ["O", 0.8225, 0.988, 0.9255], ["B", 0.1535, 0.7308, 0.8357], ["O", 0.1433, 0.2926, 0.6273], ["B", 0.1895, 0.1384, 0.8794], ["B", 0.1191, 0.8479, 0.6547], ["B", 0.105, 0.0086, 0.7725], ["B", 0.7752, 0.8555, 0.8281], ["O", 0.2964, 0.9184, 0.9165], ["O", 0.6865, 0.8658, 0.6253], ["O", 0.9761, 0.0088, 0.9648], ["B", 0.3068, 0.9479, 0.6958], ["O", 0.4832, 0.452, 0.8438], ["O", 0.0891, 0.1245, 0.7772], ["Dy", 0.1712, 0.6641, 0.9311], ["O", 0.1186, 0.2335, 0.719], ["O", 0.0766, 0.6933, 0.8104], ["O", 0.48, 0.9743, 0.6279], ["Dy", 0.1338, 0.9578, 0.9354], ["B", 0.695, 0.7059, 0.9538], ["B", 0.8738, 0.0433, 0.9517], ["O", 0.627, 0.6917, 0.7286], ["O", 0.6873, 0.8649, 0.8844], ["B", 0.3939, 0.3744, 0.8654], ["O", 0.5318, 0.8304, 0.7498], ["O", 0.4316, 0.3301, 0.7358], ["B", 0.6931, 0.6167, 0.6399], ["O", 0.1618, 0.9916, 0.7468], ["O", 0.3078, 0.1493, 0.9636], ["O", 0.7452, 0.998, 0.6693], ["O", 0.4241, 0.648, 0.8617], ["O", 0.0776, 0.1499, 0.6701], ["B", 0.3699, 0.9021, 0.8944], ["Dy", 0.4689, 0.1755, 0.6575], ["B", 0.7566, 0.1352, 0.8003], ["O", 0.8423, 0.1391, 0.9652], ["O", 0.4453, 0.5847, 0.7646], ["O", 0.015, 0.0292, 0.6257], ["B", 0.7494, 0.9977, 0.6409]]}, "definitions": "The barrier for holes is the channel's valence edge less the insulator's, and that for electrons is the insulator's conduction edge less the channel's. By our own rule, the glass's valence edge passes over one filled level for every 20 anions, which in oxides usually puts it 0.2 to 0.7 eV under the highest, and with nitrogen can put it further. Its conduction edge passes over up to as many empty levels that are spread over fewer than ten atoms.", "run_times": ["r²SCAN and HSE06 on the channel's crystal in our DFT code (8 atoms): 8 s on 16 vCPUs (Intel Xeon).", "melt, quench and vibrations of the glass with PET-MAD, 6 runs (125 atoms): 1,876 to 4,051 s each on 4 vCPUs (AMD EPYC, Intel Xeon).", "r²SCAN relaxation of the glass in our DFT code, 6 runs (125 atoms): 214 to 1,326 s each on 16 vCPUs (AMD EPYC, Intel Xeon).", "levels of the glass in our DFT code, once with HSE06 and twice with dielectric-dependent PBE0, 6 runs (125 atoms): 291 to 507 s each on 16 vCPUs (AMD EPYC, Intel Xeon).", "melt and quench of the insulator on the channel with PET-MAD, 10 runs (290 atoms): 1,054 to 2,074 s each on 16 vCPUs (AMD EPYC, Intel Xeon).", "r²SCAN relaxation of the stack in our DFT code, 10 runs (386 atoms): 244 to 635 s each on 16 vCPUs (AMD EPYC, Intel Xeon)."]}